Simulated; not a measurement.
{"formula": "Li2Mg2NiIrSn2", "space_group": "P-4m2", "property": "Bader charges", "method": {"name": "r²SCAN, with Bader's analysis of the density", "program": "our DFT code", "known_error": "In our tests on over 100 crystals, our DFT code's and VASP's mean charges of an element differed by 0.01 e in the median, and by about 0.3 e at most, in perchlorates, where our DFT code's match a calculation with all the electrons."}, "notes": ["A Bader charge is not an oxidation state: in a salt it's usually smaller, and in an alloy it also counts how the atoms share the space.", "Our own script averages the atoms' charges, and gives any maximum of the density on a bond between two like atoms of a non-metal or metalloid to those atoms.", "Electrons between the atoms, as in an electride, count as an atom's unless the density has a maximum there.", "The values leave out spin–orbit coupling."], "values": {"mean_charges_e": {"Li": 0.84, "Mg": 1.56, "Ni": -1.26, "Ir": -2.39, "Sn": -0.58}, "mean_basin_volumes_Å3": {"Li": 3.4, "Mg": 6.1, "Ni": 21.9, "Ir": 31.9, "Sn": 26.9}}, "structure": {"cell": {"a": 4.475, "c": 6.311}, "sites": [["Li", "1a", 0, 0, 0], ["Li", "1c", 0.5, 0.5, 0.5], ["Mg", "2g", 0, 0.5, 0.2495], ["Ni", "1b", 0.5, 0.5, 0], ["Ir", "1d", 0, 0, 0.5], ["Sn", "2g", 0, 0.5, 0.7571]], "relaxed_in": "r²SCAN", "starting_structure": "a calculated one from the Open Quantum Materials Database"}, "ground_state": {"method": "r²SCAN", "program": "our DFT code", "energy_above_hull_meV_per_atom": 4, "magnetic_order": "none"}, "run_times": {"this_property": ["Our DFT code, r²SCAN single point with Bader charges (8 atoms, 720 k-points): 16 s on 4 vCPUs (AMD EPYC)."]}}